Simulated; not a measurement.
{"formula": "ZnFe2O4", "space_group": "Fd-3m", "property": "the electronic and static permittivities, Born charges and optical vibrations at Γ", "method": {"name": "the dielectric response, starting from the crystal as relaxed in r²SCAN0", "program": "our DFT code", "run_in": "PBEsol+U", "as_run": ["Perturbation theory here doesn't take r²SCAN0 with spin, so the crystal was relaxed again in PBEsol+U, with a U of 3.5 eV on Fe. Its cell is then 1.9% larger, and its gap on the k-mesh is 0.81 eV."], "in_general": "Perturbation theory gives the electronic permittivity and Born charges, without dispersion corrections. Where it can't take the ground state's functional, the crystal is relaxed in another. Harmonic vibrations give the ions' part. Against measurements, r²SCAN's electronic permittivity was typically 5% off (HSE06's 2%), at worst 31% high or 66% low, and the top frequency 3%. Across 120 crystals, r²SCAN's static permittivity was typically 4% off below 20, and 21% above. Our DFT code gives the electrons' response and force constants. A repeat uses VASP. Our own scripts take slopes where VASP gives only forces or Berry phases, impose symmetry and sum rules, find the modes, and apply Gonze and Lee's formulas.", "caveats": ["In our tests on other crystals, without a U, PBEsol's electronic permittivity was typically 10% above measurement, and more at narrow gaps."]}, "notes": ["Perturbation theory here doesn't take r²SCAN0 with spin, so the crystal was relaxed again in PBEsol+U, with a U of 3.5 eV on Fe. Its cell is then 1.9% larger, and its gap on the k-mesh is 0.81 eV. In our tests on other crystals, without a U, PBEsol's electronic permittivity was typically 10% above measurement, and more at narrow gaps.", "Our DFT code calculated the response to a field and the vibrations at Γ by perturbation theory in PBEsol+U, for the relaxed crystal, in its magnetic order."], "values": {"electronic_permittivity": 5.87, "static_permittivity": 17.7, "refractive_index": 2.422, "birefringence": 0, "lowest_optical_vibration_at_Γ_in_cm⁻¹": 117, "highest_vibration_at_Γ_without_the_longitudinal_shift_in_cm⁻¹": 643, "highest_vibration_at_Γ_with_the_longitudinal_shift_in_cm⁻¹": 643}, "structure": {"origin_choice": 2, "cell": {"a": 8.394}, "sites": [["Zn", "8a", 0.125, 0.125, 0.125], ["Fe", "16d", 0.5, 0.5, 0.5], ["O", "32e", 0.2603, 0.2603, 0.2603]], "relaxed_in": "r²SCAN0", "starting_structure": "a measured one from the Crystallography Open Database"}, "notes_on_the_results": {"notes": ["Electronic permittivity ε∞, with the ions held: 5.87. Well below the gap and above the vibrations, the mean gives a refractive index of 2.422.", "Born charges in e, as means over directions: Zn +2.41, Fe +3.45 (principal values +2.71, +2.71 and +4.95), O −2.33.", "Static permittivity, with the ions free and the cell held: 17.7. Of the 11.8 that the ions add to the mean, 8.93 comes from the vibration at 304 cm⁻¹ (kinetic energy 47% Fe, 43% O and 11% Zn) and 2.18 from that at 340 cm⁻¹ (55% Fe and 37% O). The polar vibrations' mean frequency, weighted by what each adds and taken over inverse squares, is 315 cm⁻¹.", "Optical vibrations at Γ, without the longitudinal shift, in cm⁻¹: 117 (×3), 164* (×3), 171 (×3), 207 (×2), 304* (×3), 322 (×3), 340* (×3), 341 (×2), 356 (×3), 407, 442 (×3), 462 (×2), 514* (×3), 555 (×3), 623, 643. Those marked * are infrared-active. The lowest one's kinetic energy is 91% Fe, and the highest one's 100% O. With the field that a long polar wave brings, the polar vibrations reach 601 cm⁻¹ at most, so the highest frequency is still the 643 of one that isn't polar."]}, "run_times": {"this_calculation": ["Our DFT code, PBEsol+U single point, 3 runs (14 atoms, spin-polarised): from 7 s (4×4×4 k-mesh) to 12 s (8×8×8 k-mesh) on 4 vCPUs, summing to 28 s.", "Our DFT code, PBEsol+U relaxation (14 atoms, 5×5×5 k-mesh, spin-polarised, 5 steps): 18 s on 4 vCPUs (AMD EPYC).", "Our DFT code, PBEsol+U single point with band energies, 2 runs (14 atoms, 7×7×7 k-mesh, spin-polarised): 9 s (bands at 2 k-points) and 14 s (bands at 47 k-points) on 4 vCPUs (AMD EPYC).", "Our DFT code, PBEsol+U DFPT Γ-point phonons, permittivity and Born charges with their ground state (14 atoms, 5×5×5 k-mesh, 6×6×6 k-mesh for the field's response in a reduced basis, spin-polarised): 2.8 min on 16 vCPUs (Intel Xeon).", "Together these used 49 vCPU-minutes."]}}